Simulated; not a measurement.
{"material": "amorphous La₅₀Ti₅₀ oxide", "nominal_atomic_percent": {"La": 18.18, "O": 63.64, "Ti": 18.18}, "how_its_cells_were_made": "The learned potential PET-MAD-S 1.6 cooled 6 melts of about 99 atoms (starting temperature 3400 to 3900 K) at 75 to 86 K/ps, with its pressure corrected to DFT's, to 45% of their starting temperature, and then to 300 K in a few ps. VASP, in r²SCAN+rVV10 without spin, then relaxed each glass's atoms and volume at 0 K. Springs kept the hot anions from pairing. So fast a quench leaves more disorder than a real glass has, and the composition may really crystallise or unmix.", "cell": "Number 2 of 6. One cell's values scatter about the glass's.", "atoms_in_the_cell": {"La": 18, "O": 63, "Ti": 18}, "structure": {"method": "A learned potential's quench, last relaxed in r²SCAN+rVV10 by our DFT code.", "cubic_cell_side_angstrom": 11.037, "positions_angstrom": {"La": [[7.2, 9.04, 2.41], [6.12, 10.99, 6.95], [3.2, 8.74, 3.29], [3.81, 6.09, 10.09], [5.09, 6.26, 5.48], [8.87, 8.42, 6.27], [5.12, 9.76, 10.1], [6.61, 3.23, 2.86], [5.77, 2.79, 9.3], [2.6, 3.22, 3.46], [10.84, 6.51, 9.13], [8.26, 4.56, 6.59], [1.03, 6.31, 5.65], [0.22, 0.5, 2.0], [8.09, 1.04, 0.08], [7.66, 5.71, 0.19], [1.51, 10.93, 5.46], [1.58, 2.73, 7.63]], "O": [[2.26, 0.11, 3.19], [9.55, 10.72, 9.7], [9.99, 6.35, 6.95], [3.48, 7.15, 1.26], [0.19, 4.23, 8.59], [9.21, 2.28, 9.27], [10.13, 2.25, 0.72], [5.92, 7.34, 10.19], [4.42, 1.05, 10.91], [10.17, 8.8, 8.25], [0.9, 4.22, 0.46], [1.51, 6.7, 10.81], [7.08, 6.93, 6.57], [6.42, 0.54, 9.2], [6.4, 0.99, 4.7], [9.68, 4.69, 10.75], [2.93, 4.34, 6.12], [1.13, 2.29, 5.29], [0.8, 8.83, 4.38], [4.14, 2.07, 7.6], [10.32, 0.61, 4.25], [8.51, 2.45, 4.45], [8.04, 0.56, 2.48], [5.65, 5.23, 1.27], [10.87, 5.81, 2.23], [2.32, 6.02, 3.38], [0.15, 0.65, 7.63], [3.17, 9.88, 0.87], [3.13, 7.78, 5.75], [1.72, 9.62, 7.56], [0.87, 9.75, 10.42], [1.21, 8.09, 1.85], [3.48, 3.75, 9.74], [7.44, 2.25, 7.39], [5.81, 4.17, 6.44], [4.11, 10.35, 5.16], [8.56, 11.01, 6.58], [5.16, 7.32, 3.33], [9.05, 7.53, 10.37], [3.17, 8.36, 9.68], [7.12, 5.33, 8.82], [3.04, 4.61, 1.34], [1.84, 6.83, 7.85], [0.17, 2.91, 2.92], [3.83, 1.93, 4.95], [10.19, 4.59, 4.7], [4.6, 9.44, 7.83], [7.47, 5.28, 4.38], [4.68, 6.69, 7.89], [6.88, 2.96, 0.32], [7.41, 9.71, 0.08], [8.22, 6.96, 2.23], [9.82, 7.22, 4.35], [4.68, 4.54, 3.73], [4.6, 1.88, 2.55], [7.82, 9.71, 4.49], [2.26, 1.84, 1.33], [9.89, 9.5, 2.3], [9.99, 2.77, 6.63], [1.18, 2.19, 9.93], [7.34, 8.82, 8.36], [8.66, 4.32, 2.18], [5.02, 10.39, 2.53]], "Ti": [[10.55, 3.24, 10.0], [9.07, 1.47, 7.53], [10.37, 3.94, 1.6], [8.41, 0.5, 4.26], [1.61, 6.0, 1.58], [2.07, 8.61, 0.09], [4.42, 5.86, 2.35], [0.19, 10.21, 8.72], [8.56, 9.12, 9.73], [2.35, 3.13, 0.0], [4.35, 3.18, 6.19], [10.78, 8.17, 3.01], [3.75, 0.62, 1.42], [3.06, 8.3, 7.55], [10.37, 2.75, 4.72], [8.91, 5.78, 3.47], [6.42, 6.99, 8.39], [4.79, 0.53, 4.04]]}}, "density": {"method": "The volume that VASP's r²SCAN+rVV10 gave after the learned potential's quench.", "known_error": "It was 4% from the measured density (root mean square) in 45 oxide glasses and dense films.", "g_per_cm3": 5.4}, "thermal_conductivity": {"method": "Calculated by the harmonic theory of Allen and Feldman, in r²SCAN+rVV10 without spin, by our plane-wave PAW DFT code. That relaxed the cell's atoms again at its volume, to 0.003 eV/Å, and found its force constants by perturbation theory, at 500 eV and Γ. They were interpolated to 4×4×4 wavevectors, with the long-ranged forces of the Born charges. A mode's diffusivity sums its couplings to the others by the heat flux, and we gave that sum's delta function a Gaussian's standard deviation of 1 meV, which is four spacings of the lower half of the modes. The modes have Bose–Einstein statistics, and the structure is frozen at every temperature. Anharmonicity, the long free paths of sound waves, any electrons' heat and a film's interfaces are left out.", "known_error": "It usually reads low, and it failed its check on films. For about 55 bulk oxide glasses at room temperature, it gave a median 0.8 of the measured value, and 0.65 to 1.1 for eight in ten. About a quarter of those were measured as diffusivities, which we multiplied by our own heat capacities. For 19 oxide and nitride films the median was 0.8 too, but that range was 0.5 to 1.6, and it predicted the changes between one laboratory's films no better than assuming none. In–Zn and In–Ga–Zn oxides read 0.45 to 0.75, and no oxide of Hf or Zr could be checked. Other temperatures are nearly unchecked, and the cold values can be much lower still, as Si₃N₄'s was at 100 K.", "at_300_k_w_per_m_k": 0.857, "along_x_y_and_z_at_300_k_w_per_m_k": [0.847, 0.825, 0.899], "by_temperature_w_per_m_k": {"100 K": 0.428, "150 K": 0.592, "200 K": 0.711, "250 K": 0.796, "300 K": 0.857, "400 K": 0.932, "500 K": 0.974, "600 K": 0.999}}, "dielectric_response": {"method": "Perturbation theory in r²SCAN+rVV10 by our DFT code, on a shifted 2×2×2 mesh, with the ions' part from the harmonic modes at Γ. One soft mode can dominate that part in a cell.", "known_error": "These weren't themselves checked against measurements. In 356 oxide cells both constants were a median 2% above those of a method in VASP, whose static constant erred by about 25% against measured oxides. That one was 1.6 to 1.8 times too high for five of nine films with much La or Zr, and only 0.4 to 0.6 of the four highest measured constants, those of Nb₂O₅, SrTa₂O₆, LaLuO₃ and a bismuth borate.", "electronic_dielectric_constant": 4.71, "static_dielectric_constant": 31.7, "mean_born_charges_e": {"La": 4.31, "O": -2.56, "Ti": 4.64}}, "run_times": ["r²SCAN+rVV10 relaxation, perturbation theory with a field and Allen–Feldman sums in our DFT code (99 atoms): 727 s on 16 vCPUs (AMD EPYC)."]}